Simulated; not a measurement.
{"formula": "TiB", "space_group": "Cmcm", "property": "electric field gradients and quadrupole couplings", "method": {"name": "r²SCAN", "program": "dft", "known_error": "In our tests on 74 crystals, 83 quadrupole couplings of various elements lay typically 10% from the measured ones, and within 25% four times in five, though small ones can be far off."}, "notes": ["The gradients are for atoms at rest. Vzz is the tensor's principal value of largest size. A coupling is the size of eQVzz/h, for the isotope's tabulated quadrupole moment Q (Stone, IAEA, INDC(NDS)-0833, 2021)."], "caution": "Some of these results are doubtful; see the notes after them.", "structure": {"cell": {"a": 3.279, "b": 8.469, "c": 3.048}, "sites": [["Ti", "4c", 0, 0.1438, 0.25], ["B", "4c", 0, 0.4415, 0.25]], "relaxed_in": "r²SCAN", "starting_structure": "a calculated one from the Alexandria database"}, "values": {"sites": {"Ti": {"Vzz_1e21_V_per_m2": 1.52, "asymmetry": 0.93, "isotope": "49Ti", "quadrupole_coupling_size_MHz": 9.08, "highest_NQR_line_MHz": 1.77}, "B": {"Vzz_1e21_V_per_m2": -0.11, "asymmetry": 0.27, "Vzz_axis": "along a", "isotope": "11B", "quadrupole_coupling_size_MHz": 0.103, "highest_NQR_line_MHz": 0.052}}}, "ground_state": {"method": "r²SCAN", "program": "dft", "energy_above_hull_meV_per_atom": 0, "magnetic_order": "none"}, "notes_on_the_results": {"notes": ["By Löwdin's projections, B's p orbital along the axis of Vzz holds 0.97 electrons, and the two across it 0.91 each on average. These counts move charge from anions to cations, so they compare only between sites with like neighbours, and to about 0.03 electron. In our tests an imbalance of under 0.2 electron followed the gradient poorly.", "At Ti, a coarser mesh of k-points may change the gradient by up to a quarter, or by 0.04 × 10²¹ V/m² where it is small.", "Where the asymmetry is near 1, Vzz's sign and axis say little."]}, "run_times": {"this_property": ["r²SCAN single point with electric field gradients, 2 runs (4 atoms): 12 s (9,600 k-points) and 16 s (24,336 k-points) on 16 vCPUs (AMD EPYC).", "r²SCAN single point (4 atoms, 4,800 k-points): 17 s on 4 vCPUs (AMD EPYC).", "Together these used 8.6 vCPU-minutes."]}}